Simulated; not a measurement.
{"formula": "Ti2CS", "space_group": "P6_3/mmc", "property": "relaxed structure and formation energy", "method": {"name": "r²SCAN", "program": "dft", "known_error": "On compounds other than oxides and halides in our tests, it missed measured formation enthalpies by 0.06 eV per atom and volumes by 1.6% on average. Its competing phases and elements may have used any of our builds. Put on one zero, their energies agreed within 0.13 meV per atom in nine of ten, but about one magnetic run in fifty ended in another state."}, "notes": ["A learned potential took the relaxation's first steps, and DFT finished it. No distortion of lower symmetry was looked for, except any that an order of spins or orbitals brings, so the crystal may be unstable against one.", "The hull is built from a list of measured and predicted phases of these elements, in the same method. Most of those were relaxed by a learned potential and then loosely by DFT, which in a few left the potential's cell as it was.", "In our tests the cohesive energies of 22 transition metals missed by 0.4 eV per atom on average, and a compound carries its elements' errors in proportion.", "The states at the Fermi level are averaged over about 0.1 eV.", "Our list of phases has no other structure of this formula, so none was compared."], "values": {"formation_energy_eV_per_atom": -1.427, "energy_above_hull_meV_per_atom": 0, "cohesive_energy_eV_per_atom": 6.41, "band_gap_eV": 0.0, "states_at_fermi_level_per_eV_per_atom": 0.24, "unenhanced_sommerfeld_coefficient_mJ_per_K2_per_mol_of_atoms": 0.56, "density_g_per_cm3": 4.66, "volume_Å3_per_atom": 12.46, "magnetic_order": "none", "dimensions_of_bonding": 3, "is_polar": false, "nearest_neighbours_Å": {"Ti–C": 2.16, "Ti–S": 2.51}, "neighbours": {"Ti": "3 C at 2.16 Å, 3 S at 2.51 Å and 10 Ti (3 at 2.89, 6 at 3.20 and 1 at 3.39 Å) [TiC₃S₃ octahedron, angles 79 to 96°]", "C": "6 Ti at 2.16 Å", "S": "6 Ti at 2.51 Å"}, "lowest_mixture_of_other_formulas": [{"formula": "Ti3C2S", "space_group": "P6_3/mmc", "share_of_atoms": 0.75, "formation_energy_eV_per_atom": -1.279, "structure_is_from": "OQMD"}, {"formula": "TiS", "space_group": "P-6m2", "share_of_atoms": 0.25, "formation_energy_eV_per_atom": -1.651, "structure_is_from": "the Materials Project"}], "energy_above_that_mixture_meV_per_atom": -55}, "measured": ["Measured at an unlisted temperature: a = 3.210 Å and c = 11.200 Å (Wyckoff, Crystal Structures, volume 1, 1963; COD 9008971). The relaxed volume is 0.2% smaller. In the measured cell, the relaxed fractional coordinates put every atom within 0.01 Å of its measured place.", "The measured bulk modulus is 191 GPa, at room temperature, by x-ray diffraction under pressure (Kulkarni et al., Journal of Alloys and Compounds, 2008).", "The measured isotropic Young's modulus is 316 GPa, on a dense polycrystal (Amini et al., Journal of the American Ceramic Society, 2007).", "The measured hardness is 8 ± 2 GPa, a mean Vickers hardness, under 2 to 300 N, by indentation, on dense polycrystals (Amini et al., Journal of the American Ceramic Society, 2007).", "The measured Debye temperature is 765 K, from the low-temperature heat capacity, on a polycrystal (Scabarozi et al., Journal of Applied Physics, 2008).", "Measured: Sommerfeld coefficient 0.95 mJ/(K²·mol of atoms) (MAX phase, low-temperature heat capacity).", "Measured: band gap 0 eV (MAX phase, a metal, no gap).", "Measured: density 4.6 g/cm³ (211 MAX phase).", "Measured: density 4.62 g/cm³ (theoretical density from lattice parameters).", "Measured: density 4.644 g/cm³ (Ti4C2S2 type, 298 K, theoretical density).", "Measured: volume 12.49 Å³/atom (diffraction)."], "structure": {"cell": {"a": 3.203, "c": 11.222}, "sites": [["Ti", "4f", "1/3", "2/3", 0.599], ["C", "2a", 0, 0, 0], ["S", "2c", "1/3", "2/3", 0.25]], "relaxed_in": "r²SCAN", "before_relaxation": {"source": "a measured one from the Crystallography Open Database", "space_group": "P6_3/mmc", "cell": {"a": 3.21, "c": 11.2}, "sites": [["Ti", "4f", "1/3", "2/3", 0.599], ["C", "2a", 0, 0, 0], ["S", "2c", "1/3", "2/3", 0.25]]}}, "notes_on_the_results": {"notes": ["Through its 3 C and 3 S, Ti shares a face with 1 Ti, edges with 9 Ti, and corners with 9 Ti (Ti–C/S–Ti 137 to 180°).", "The formation energy is relative to ω-Ti (lower in r²SCAN than its usual form), graphite and orthorhombic S₈.", "The relaxed crystal is itself among the listed phases, one from the Materials Project, and the Materials Project or the COD lists a sample in its space group.", "No lower state came from starting with parallel spins.", "Its electrons could fill whole bands, but these overlap the next by at least 0.89 eV."]}, "run_times": {"relaxation_and_ground_state": ["r²SCAN single point, 5 runs (8 atoms): from 8 s (484 k-points, light settings) to 18 s (484 k-points, spin-polarised, light settings) on 4 vCPUs (Intel Xeon), summing to 70 s.", "r²SCAN relaxation (8 atoms, 576 k-points, 6 steps): 28 s on 4 vCPUs (Intel Xeon).", "r²SCAN single point with band energies (8 atoms, 576 k-points, bands at 184 k-points): 26 s on 4 vCPUs (Intel Xeon).", "Together these used 8.3 vCPU-minutes."]}}